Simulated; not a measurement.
{"film": "amorphous InGaZnO₄ (cooled at 270 K/ps)", "defect": "an oxygen vacancy", "method": "Plane-wave PAW DFT in VASP 6.6.1, with the potentials In_d, Ga_d_GW, Zn, O and H, at 450 eV, in a periodic amorphous cell of about 72 metal atoms, made self-consistent at the one k-point (¼, ¼, ¼). Each run begins with a rough one in PBEsol, which in a charged cell gives a BRMIX warning, as it starts from neutral atoms. Every run is a single point at a structure that r²SCAN relaxed in our DFT code, in a cell that a learned potential had quenched. A defect's structure is a minimum from a search about one site. It needn't be the lowest there, nor its charge the stable one. The cell has one defect for about 100 O, and a uniform background cancels any charge. Its O are matched to the perfect film's by the least movement, which also names any vacant site, and a distance from the defect is from the nearest of that site and its H. r²SCAN and LAK are meta-GGAs, and HSE06 is a screened hybrid. A hyperfine coupling, as ESR or ENDOR sees it, is between the cell's one unpaired electron and a nucleus, with the atoms at rest, scalar relativity and no spin–orbit coupling. It has an isotropic (Fermi contact) part and a dipolar one, and its principal values include both. The core's polarisation is included for O, and left out for the metals. The nuclear g-factors are 5.586 for ¹H, −0.758 for ¹⁷O, 1.231 for ¹¹⁵In, 1.344 for ⁶⁹Ga and 0.350 for ⁶⁷Zn, from PySCF's table. An atom's spin is that within its own sphere, so the atoms' spins add up to less than one, and H's small sphere holds only about 37% of a neutral H atom's. The spread is the share of the atoms over which the spin lies, by the participation ratio of their spins' sizes. The pattern's standard deviation is that in field of all the ESR lines together, resolved splittings included, from the couplings of all the cell's In, Ga and H, taken as those isotopes, over all directions, at a g of 2 and in a much greater field. It isn't one line's width, and where one nucleus gives most of it, ESR may see separate lines. In, Ga and Zn count as bonded to O within 2.65, 2.35 and 2.5 Å, and to H within 2.45, 2.2 and 2.25, and H to O within 1.3.", "film's_making": "The film is modelled by 8 cubic, periodic and stoichiometric cells of 168 atoms, with no surface and no hydrogen of their own. A learned potential cooled each from a melt, at 270 K/ps from 1,900 to 700 K, at no pressure. r²SCAN relaxed the cells to zero pressure, though a cube keeps a shear stress of about 1 GPa, and aged them: it put a vacancy (neutral, and +2) or a proton at each O, or a hydride beside each metal atom, relaxed, undid that and relaxed again, and kept any form that was over 0.04 eV lower with no O–O or metal–metal bond. A wider search can still find lower ones. A sputtered or ALD film isn't made so, and its structure may differ.", "known_errors": "Such a form is almost never the stable one, and many sites have none. Of about 2,100, 99% lay over the mean of the two neighbouring charges in HSE06, and a neutral H atom by 1.7 to 3.2 eV. In eight small radicals in r²SCAN, each element's largest principal values were on average within 3% of those of PySCF with all electrons. In another, whose spin lies in a p orbital of O, r²SCAN's isotropic part there was 50% too large, and HSE06's 4%. At a Zn with spin in its d shell, the core's term that is left out can exceed the isotropic coupling. In six defects' cells in r²SCAN, four k-points moved the largest isotropic coupling by at most 3%, though in three the gap closed, so a larger cell, which wasn't tried, might not hold the electron so. LAK's and HSE06's values are at r²SCAN's structure, and would differ at their own. No second code has repeated a film.", "lab_check": "Against the largest principal values at ten nuclei, of interstitial Zn in ZnSe, H in CaF₂, muonium in MgO and the radicals ZnH, GaO and InO, HSE06's median miss was 5%, with eight within 30%, which passes our bars of 15% and three quarters. r²SCAN's was 5%, and LAK's 6%. But the only Ga and In among them, in GaO and InO, were 46 and 68% too small in HSE06, 30 and 44% in r²SCAN, and 10 and 12% in LAK. We found no measured coupling of a vacancy, or in a film.", "series": "Hyperfine couplings: oxygen vacancies in amorphous InGaZnO₄ (cooled at 270 K/ps)", "cell": {"name": "cell 8, site 125, from a later search", "atoms_with_no_defect": "In24 Ga24 Zn24 O96", "side_Å": 12.96, "film's_density_g/cm³": 5.75}, "charge": "+1", "metals_about_the_vacant_site_in_the_perfect_film": "InZn3", "atoms_within_4_Å_of_the_defect_or_described_below,_by_their_numbers_in_this_cell,_xyz_in_Å": "the vacant site: 0.00 0.00 0.00; In 20: 0.76 -1.53 -0.44; Zn 68: -1.40 1.47 0.78; Zn 70: 1.73 1.11 -1.16; Zn 52: -2.16 -0.92 -0.76; O 158: -1.07 0.26 2.25; O 84: -0.18 2.02 -1.71; O 160: 2.60 -0.52 -0.63; O 123: -2.58 1.06 -0.77; O 142: -1.11 -2.50 -1.17; O 101: 1.44 -2.47 1.27; O 164: -0.53 3.12 1.09; O 163: 1.82 2.83 -0.36; O 100: 0.93 -1.86 -2.77; Ga 37: -1.79 1.50 -2.58; O 134: -3.09 -1.43 0.85; O 85: -2.04 -0.43 -2.89; Ga 27: -2.42 -1.00 2.48; Ga 45: 0.10 3.63 -0.58; Ga 32: 0.04 0.64 3.67; O 72: 2.21 0.87 -3.06; O 147: 1.28 1.89 3.22; Zn 71: -0.96 -2.21 -3.17; Ga 43: 4.03 -1.26 -1.48; In 18: 1.51 -4.54 1.16", "about_this_form": ["In r²SCAN this form's highest filled level lies over the conduction edge or within 0.6 eV of it, so in a larger cell the band may take its electrons."], "electrons": "one more than O²⁻, OH⁻, H⁻ and H₂ need", "spin's_spread": {"r²SCAN": 0.048, "LAK": 0.044, "HSE06": 0.036}, "atom_with_the_most_spin_in_its_sphere": {"r²SCAN": "In 20", "LAK": "In 20", "HSE06": "In 20"}, "nuclei,_which_are_any_H_and_the_atoms_with_the_most_spin_or_contact_density": [{"nucleus": "¹¹⁵In of atom 20", "neighbours": "O at 2.07, 2.11, 2.22 and 2.36 Å; nearest metal Zn at 2.91 Å", "from_the_defect_Å": 1.77, "in_the_perfect_film": "O at 2.06, 2.07, 2.16, 2.17, 2.50 and 2.52 Å; nearest metal Zn at 3.00 Å", "moved_from_there_Å": 0.41, "spin_in_s,_p_and_d": {"r²SCAN": "0.106 0.064 0.010", "LAK": "0.113 0.072 0.007", "HSE06": "0.128 0.066 0.012"}, "isotropic_coupling_MHz": {"r²SCAN": 3331, "LAK": 3359, "HSE06": 3631}, "principal_values_MHz": {"r²SCAN": [3256, 3260, 3476], "LAK": [3275, 3281, 3520], "HSE06": [3547, 3554, 3793]}}, {"nucleus": "¹⁷O of atom 142", "neighbours_(and_how_many_O_each_metal_has)": "Zn at 1.94 Å (4 O), Zn at 1.94 Å (4 O), Zn at 2.02 Å (4 O), In at 2.22 Å (4 O)", "from_the_defect_Å": 2.97, "in_the_perfect_film": "Zn at 1.94 Å (4 O), Zn at 2.00 Å (4 O), Zn at 2.00 Å (4 O), In at 2.16 Å (6 O)", "moved_from_there_Å": 0.15, "spin_in_s,_p_and_d": {"r²SCAN": "0.010 0.084 0.000", "LAK": "0.010 0.087 0.000", "HSE06": "0.011 0.088 0.000"}, "isotropic_coupling_MHz": {"r²SCAN": -93, "LAK": -95, "HSE06": -98}, "principal_values_MHz": {"r²SCAN": [-76, -76, -126], "LAK": [-79, -79, -126], "HSE06": [-80, -80, -134]}}, {"nucleus": "¹⁷O of atom 160", "neighbours_(and_how_many_O_each_metal_has)": "Ga at 1.82 Å (4 O), Zn at 1.93 Å (4 O), In at 2.11 Å (4 O)", "from_the_defect_Å": 2.73, "in_the_perfect_film": "Ga at 1.79 Å (4 O), Zn at 2.01 Å (5 O), In at 2.06 Å (6 O)", "moved_from_there_Å": 0.28, "spin_in_s,_p_and_d": {"r²SCAN": "0.009 0.049 0.000", "LAK": "0.009 0.051 0.000", "HSE06": "0.010 0.051 0.000"}, "isotropic_coupling_MHz": {"r²SCAN": -83, "LAK": -84, "HSE06": -88}, "principal_values_MHz": {"r²SCAN": [-73, -73, -102], "LAK": [-75, -75, -102], "HSE06": [-77, -78, -108]}}, {"nucleus": "⁶⁷Zn of atom 52", "neighbours": "O at 1.93, 1.94, 2.03 and 2.19 Å; nearest metal Ga at 2.87 Å", "from_the_defect_Å": 2.46, "in_the_perfect_film": "O at 1.93, 1.95, 2.00 and 2.01 Å; nearest metal Ga at 2.97 Å", "moved_from_there_Å": 0.56, "spin_in_s,_p_and_d": {"r²SCAN": "0.005 0.006 0.010", "LAK": "0.004 0.006 0.011", "HSE06": "0.006 0.007 0.009"}, "isotropic_coupling_MHz": {"r²SCAN": 23.8, "LAK": 16.1, "HSE06": 25.6}, "principal_values_MHz": {"r²SCAN": [20.3, 22.2, 29.0], "LAK": [12.3, 14.1, 21.9], "HSE06": [22.2, 23.9, 30.9]}}, {"nucleus": "⁶⁹Ga of atom 43", "neighbours": "O at 1.82, 1.82, 1.84 and 1.91 Å; nearest metal Zn at 2.99 Å", "from_the_defect_Å": 4.48, "in_the_perfect_film": "O at 1.79, 1.83, 1.84 and 1.90 Å; nearest metal Zn at 2.92 Å", "moved_from_there_Å": 0.14, "spin_in_s,_p_and_d": {"r²SCAN": "0.006 0.005 0.001", "LAK": "0.006 0.005 0.001", "HSE06": "0.006 0.006 0.001"}, "isotropic_coupling_MHz": {"r²SCAN": 127, "LAK": 121, "HSE06": 119}, "principal_values_MHz": {"r²SCAN": [123, 123, 135], "LAK": [116, 117, 129], "HSE06": [115, 115, 127]}}, {"nucleus": "¹¹⁵In of atom 18", "neighbours": "O at 2.06, 2.07, 2.14, 2.14 and 2.20 Å; nearest metal Zn at 2.94 Å", "from_the_defect_Å": 4.93, "in_the_perfect_film": "O at 2.07, 2.07, 2.10, 2.21 and 2.34 Å; nearest metal Zn at 2.90 Å", "moved_from_there_Å": 0.25, "spin_in_s,_p_and_d": {"r²SCAN": "0.003 0.001 0.001", "LAK": "0.003 0.001 0.001", "HSE06": "0.003 0.001 0.001"}, "isotropic_coupling_MHz": {"r²SCAN": 105, "LAK": 89, "HSE06": 85}, "principal_values_MHz": {"r²SCAN": [103, 103, 108], "LAK": [86, 87, 93], "HSE06": [83, 84, 89]}}], "ESR_pattern's_standard_deviation_mT": {"whole": {"r²SCAN": 342.3, "LAK": 345.1, "HSE06": 373.0}, "without_the_nucleus_that_adds_most": {"r²SCAN": 16.2, "LAK": 12.9, "HSE06": 12.2}}, "run_times": ["r²SCAN single point with spin, and hyperfine couplings, in VASP (167 atoms): 2,464 s on 16 vCPUs (Intel Xeon).", "LAK single point with spin, and hyperfine couplings, in VASP (167 atoms): 2,833 s on 16 vCPUs (AMD EPYC).", "HSE06 single point with spin, and hyperfine couplings, in VASP (167 atoms): 3,116 s on 32 vCPUs (Intel Xeon)."]}